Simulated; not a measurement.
{"formula": "CaLaAgAl", "space_group": "F-43m", "property": "orbital make-up of the electronic states", "method": {"name": "r²SCAN, with Löwdin's projections of the states", "program": "our DFT code", "known_error": "In our tests on 61 crystals, our DFT code and VASP agreed within 0.05 eV on a centre and 1 point on a share nine times in ten, but another choice of orbitals often changes a share by 10 to 60% of itself, and typically moves a centre by 0.1 eV, or by 0.3 for an early metal's d and 0.7 for a metal's p."}, "notes": ["Our DFT code projects the states on free atoms' orbitals, made orthogonal by Löwdin's method, and our own script averages over energy, so counts and shares are approximate.", "A shell's centre is the mean energy of the middle 80% of its filled states, over all its element's atoms, and its marks are the means around their 10% and 90% points. Its count includes its share of the bonds, so a formally empty shell has one too.", "Energies are from the Fermi level, and states are counted down to −12 eV, or −17 for La 5d and Al 3p. A shell may have gaps between its marks, so its centre is a mean and needn't be a level. Weight in a distant band can pull a mark far out, and the centre too.", "Densities of states are of both spins, and are converged to about 5%, except beside narrow peaks and in dips. Those at the Fermi level are averaged over about 0.1 eV, so beside a steep edge they take in its tail.", "The rest of the states lies in shells that aren't named, such as most elements' outer s, or in no orbital, as between the atoms. Most metals' empty p shells aren't projected on, so their neighbours' counts and shares take in part of that weight.", "The empty d shell of Ca is projected on for the shares, and not for the counts.", "The d shells of Ca and La are wide enough to take in part of the neighbours' states, so their weight in the filled states and at the Fermi level can be too high.", "The f shell of La is empty in the free atom, so its count is mixed in from other states, and its weight in the filled states and at the Fermi level depends much on the projection."], "values": {"filled_shells": {"La 5d": {"electrons_per_atom": 2.5, "centre_eV": -1.68, "lower_mark_eV": -4.6, "upper_mark_eV": -0.3}, "La 4f": {"electrons_per_atom": 0.1, "centre_eV": -1.14, "lower_mark_eV": -4.6, "upper_mark_eV": -0.1}, "Ag 4d": {"electrons_per_atom": 9.8, "centre_eV": -4.76, "lower_mark_eV": -5.0, "upper_mark_eV": -4.5}, "Al 3p": {"electrons_per_atom": 2.6, "centre_eV": -1.13, "lower_mark_eV": -3.2, "upper_mark_eV": -0.2}}, "states_at_the_fermi_level_per_eV_per_atom": 0.71, "mean_states_per_eV_per_atom_in_ranges_from_the_fermi_level": {"−1.5 to 0 eV": 0.73, "−0.3 to 0 eV": 0.67, "0 to 0.3 eV": 0.51, "0 to 1.5 eV": 0.59}, "shares_at_the_fermi_level_percent": {"Al 3p": 39, "La 5d": 29, "Ca 3d": 14, "La 4f": 4, "Ag 4d": 3, "the rest": 11}, "states_at_the_fermi_level_per_eV_per_atom_of_its_element": {"Ca 3d": 0.4, "La 5d": 0.82, "La 4f": 0.12, "Ag 4d": 0.079, "Al 3p": 1.1}}, "structure": {"cell": {"a": 7.549}, "sites": [["Ca", "4a", 0, 0, 0], ["La", "4b", 0.5, 0.5, 0.5], ["Ag", "4c", 0.25, 0.25, 0.25], ["Al", "4d", 0.75, 0.75, 0.75]], "relaxed_in": "r²SCAN", "starting_structure": "a calculated one from the Alexandria database"}, "ground_state": {"method": "r²SCAN", "program": "our DFT code", "energy_above_hull_meV_per_atom": 73, "magnetic_order": "none"}, "notes_on_the_results": {"notes": ["Within 1.5 eV of the Fermi level the density of states, per eV and atom and averaged over about 0.1 eV, is highest (0.95) at −0.60 eV. It stays above half of that from −1.43 to +0.18 eV. Within 1.5 eV of the Fermi level it is lowest (0.31) at +0.40 eV."]}, "run_times": {"this_property": ["Our DFT code, r²SCAN single point with density of states, 2 runs (4 atoms, 8×8×8 k-mesh, 15×15×15 k-mesh for the density of states): 11 to 20 s each on 4 vCPUs (AMD EPYC).", "Of these, the runs added for the analysis of the shells (methods run: r²SCAN) used 80 vCPU-seconds.", "Of these, the runs added for the analysis of the Fermi level (methods run: r²SCAN) used 44 vCPU-seconds.", "A calculation may also rest on runs that weren't added for it."]}}